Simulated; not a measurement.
{"film": "amorphous InGaZnO₄", "defect": "an oxygen vacancy", "method": "Plane-wave PAW DFT in VASP 6.6.1, with the potentials In_d, Ga_d_GW, Zn, O and H, at 450 eV, in a periodic amorphous cell of about 72 metal atoms, made self-consistent at the one k-point (¼, ¼, ¼). Each run begins with a rough one in PBEsol, which in a charged cell gives a BRMIX warning, as it starts from neutral atoms. Every run is a single point at a structure that r²SCAN relaxed in our DFT code, in a cell that a learned potential had quenched. A defect's structure is a minimum from a search about one site. It needn't be the lowest there, nor its charge the stable one. The cell has one defect for about 100 O, and a uniform background cancels any charge. Its O are matched to the perfect film's by the least movement, which also names any vacant site, and a distance from the defect is from the nearest of that site and its H. r²SCAN and LAK are meta-GGAs, and HSE06 is a screened hybrid. A shift is a core electron's binding energy, as XPS sees it, less its element's mean in the perfect cell. An initial-state shift has no hole, and is that of the depth of r²SCAN's 1s level, for the metals too. A shift with the hole comes from the cost in total energy of taking an electron from one atom's O 1s, In 3d, Ga 2p or Zn 2p shell and out of the cell, while the valence electrons relax, without spin, and the atoms and the other core electrons are held. That cost less the 1s level's depth is set against its mean over eight O, or two atoms of that metal, drawn at random from the perfect cell, and the difference is added to the initial-state shift. A defect's cell is aligned with the perfect one on the levels of the half of the atoms that lie furthest from the defect. The atoms described are any hydroxyl's O, the nearest metal to any H on metal and, where electrons are trapped, the nearby metal or pair of metals whose spheres gain most s electrons in r²SCAN. Beside an H, those must also match the metals that hold the electrons in our DFT code. If that leaves no O or no metal, the most changed one is added, which is that within 4 Å whose 1s level the defect moves most, up or down. In, Ga and Zn count as bonded to O within 2.65, 2.35 and 2.5 Å, and to H within 2.45, 2.2 and 2.25, and H to O within 1.3.", "film's_making": "The film is modelled by 8 cubic, periodic and stoichiometric cells of 168 atoms, with no surface and no hydrogen of their own. A learned potential cooled each from a melt, at 10 K/ps from 1,900 to 700 K, at no pressure. r²SCAN relaxed the cells to zero pressure, though a cube keeps a shear stress of about 1 GPa, and aged them: it put a vacancy (neutral, and +2) or a proton at each O, or a hydride beside each metal atom, relaxed, undid that and relaxed again, and kept any form that was over 0.04 eV lower with no O–O or metal–metal bond. A wider search can still find lower ones. A sputtered or ALD film isn't made so, and its structure may differ.", "known_errors": "An initial-state shift can have the wrong sign beside a defect: in our first 450 or so defects, r²SCAN's hole added 0.4 to 1.0 eV at a hydroxyl, and took 0.3 to 1.0 eV from a metal with trapped electrons, 0.2 ± 0.1 from a hydride's metal and 0.1 ± 0.2 from an O beside a vacancy. Beside a charged defect that was alone, with no free carriers, the shifts would be roughly 0.2 eV higher for each positive charge and lower for each negative one, which can be 100% of them, and that isn't added. The few drawn atoms leave the zero of the shifts with a hole unsure by about 0.04 eV, or 8% of a shift of 0.5 eV. In five defects' cells, a cutoff of 600 eV or four k-points moved r²SCAN's shifts by at most 0.01 eV, or 2% of their mean size. Between gases, such shifts were within about 5% of those of PySCF with all electrons, though each metal had only two or three gases. No larger cell was tried, and no second code has repeated a film.", "lab_check": "Against hydroxyls' measured O 1s shifts in eight crystalline hydroxides and oxyhydroxides, r²SCAN's were 14% (0.16 eV) off on average, mostly too small, which passes our bar of 25%. LAK's and HSE06's were 12% off. In amorphous InGaZnO₄, ZnGa₂O₄ and ZnAl₂O₄, seven separations of O 1s from a metal's line, less the same in that metal's own oxide, were 92% (0.23 eV) off in r²SCAN, which misses that bar, though the sources themselves scatter by 0.1 to 0.3 eV. The shifts of metal–metal bonds in GaSe and InSe had the right sign and were 33% too small, but are too few for a test. No shift at a vacancy or a hydride was checked.", "series": "XPS shifts: oxygen vacancies in amorphous InGaZnO₄", "cell": {"name": "cell 6, site 149", "atoms_with_no_defect": "In24 Ga24 Zn24 O96", "side_Å": 12.75, "film's_density_g/cm³": 5.84}, "charge": "0", "metals_about_the_vacant_site_in_the_perfect_film": "In3Ga", "atoms_within_4_Å_of_the_defect_or_described_below,_by_their_numbers_in_this_cell,_xyz_in_Å": "the vacant site: 0.00 0.00 0.00; In 19: 0.86 -0.80 -1.30; In 18: -1.91 0.36 -0.61; In 4: -0.13 -0.22 2.23; Ga 27: 1.08 2.17 -0.13; O 152: 0.63 1.73 1.69; O 112: 1.47 1.26 -1.69; O 145: -1.98 0.72 1.64; O 99: -0.72 2.74 -0.43; O 144: 1.24 -2.66 -0.37; O 78: 1.84 -1.10 2.18; O 97: -0.54 -2.32 2.04; Ga 33: 1.26 -2.68 1.45; O 72: -0.24 -1.35 -3.03; Zn 50: -2.12 -2.50 1.00; O 141: -3.18 -1.29 -0.06; In 9: -1.25 2.83 1.75; O 80: -2.11 0.81 -2.76; O 158: 3.61 0.72 0.78; O 98: 3.12 -1.17 -1.84; Zn 51: -0.98 2.64 -2.76", "about_this_form": ["In r²SCAN this form's highest filled level lies 0.3 to 0.7 eV under the conduction edge. "], "atoms": [{"line": "O 1s of atom 152", "is": "the most changed O within 4 Å", "neighbours_(and_how_many_O_each_metal_has)": "Ga at 1.93 Å (4 O), In at 2.16 Å (5 O), In at 2.17 Å (6 O), In at 2.34 Å (6 O)", "from_the_defect_Å": 2.5, "in_the_perfect_film": "Ga at 1.99 Å (5 O), In at 2.12 Å (6 O), In at 2.19 Å (6 O), In at 2.19 Å (6 O)", "moved_from_there_Å": 0.18, "initial-state_shift_in_r²SCAN_eV": 0.28, "of_which_the_change_from_the_perfect_film_eV": 0.46, "shift_with_the_hole_eV": {"r²SCAN": 0.1, "LAK": 0.11, "HSE06": 0.11}}, {"line": "In 3d of atom 18", "is": "a metal with a share of the trapped electrons", "neighbours": "O at 2.16, 2.16, 2.21 and 2.28 Å; nearest metal In at 3.07 Å", "from_the_defect_Å": 2.03, "in_the_perfect_film": "O at 2.10, 2.13, 2.14, 2.16, 2.22 and 2.43 Å; nearest metal Ga at 3.05 Å", "moved_from_there_Å": 0.22, "s_electrons_gained_in_r²SCAN": 0.11, "initial-state_shift_in_r²SCAN_eV": 0.25, "of_which_the_change_from_the_perfect_film_eV": 0.3, "shift_with_the_hole_eV": {"r²SCAN": -0.35, "LAK": -0.34, "HSE06": -0.39}}, {"line": "In 3d of atom 19", "is": "a metal with a share of the trapped electrons", "neighbours": "O at 2.11, 2.12, 2.19 and 2.36 Å; nearest metal In at 3.07 Å", "from_the_defect_Å": 1.75, "in_the_perfect_film": "O at 2.10, 2.10, 2.11, 2.16 and 2.17 Å; nearest metal Zn at 2.98 Å", "moved_from_there_Å": 0.4, "s_electrons_gained_in_r²SCAN": 0.08, "initial-state_shift_in_r²SCAN_eV": 0.29, "of_which_the_change_from_the_perfect_film_eV": 0.44, "shift_with_the_hole_eV": {"r²SCAN": -0.25, "LAK": -0.27, "HSE06": -0.27}}], "other_atoms_within_4_Å": {"columns": "the atom (and its neighbours), its distance from the defect in Å, its initial-state shift in r²SCAN, and the change in that from the perfect film, in eV", "rows": ["In 4 (5 O, was 6 O) 2.24 0.14 0.44", "Ga 27 (4 O, was 5 O) 2.43 0.12 0.23", "O 112 (InGa2) 2.57 0.06 0.35", "O 145 (In3Ga) 2.67 0.58 0.21", "O 99 (In2GaZn, was In3GaZn) 2.87 0.21 0.12", "O 144 (InGaZn) 2.95 -0.24 0.04", "O 78 (InGa2) 3.06 0.00 0.20", "O 97 (InGa2Zn) 3.13 0.64 0.16", "Ga 33 (4 O) 3.30 -0.16 0.06", "O 72 (In3Zn) 3.33 -0.01 -0.04", "Zn 50 (4 O) 3.43 0.09 0.04", "O 141 (InGaZn2) 3.44 0.17 -0.06", "In 9 (6 O) 3.55 0.18 0.15", "O 80 (In2GaZn) 3.57 -0.02 -0.09", "O 158 (GaZn2) 3.76 -0.77 -0.03", "O 98 (InZn3) 3.80 -0.14 -0.23", "Zn 51 (5 O) 3.94 -0.41 0.04"]}, "initial-state_shifts_in_r²SCAN_of_the_cell's_95_O": {"mean_change_from_the_perfect_film_of_the_12_within_4_Å_eV": 0.09, "greatest_eV": {"here": 0.79, "at_the_same_sites_in_the_perfect_film": 0.78}, "number_over_+0.8_eV": {"here": 0, "at_the_same_sites_in_the_perfect_film": 0}}, "mean_seconds_for_one_hole_on_16_vCPUs,_with_the_last_two_starting_from_r²SCAN's_orbitals": {"the start in PBEsol": 144, "r²SCAN": 260, "LAK": 311, "HSE06": 1618}, "run_times": ["r²SCAN ground state, with core levels and field gradients, in VASP, 2 runs (167 to 168 atoms): 497 to 844 s each on 16 vCPUs (AMD EPYC, Intel Xeon).", "single points with a core hole in r²SCAN, then LAK, then HSE06, in VASP, 3 runs (167 atoms): 2,299 to 2,383 s each on 16 vCPUs (Intel Xeon).", "LAK ground state, with core levels and field gradients, in VASP (167 atoms): 631 s on 16 vCPUs (Intel Xeon).", "HSE06 ground state, with core levels and field gradients, in VASP (167 atoms): 2,957 s on 16 vCPUs (AMD EPYC)."]}